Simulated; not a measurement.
{"formula": "K2Cr2HAsO10", "space_group": "P3_2", "property": "effective masses", "method": {"name": "r²SCAN without spin–orbit coupling or phonons, as the bare bands' conductivity masses, averaged over each edge's carriers at 300 K", "program": "The DFT code and BoltzTraP2 26.3.1"}, "notes": ["A carrier's mass is the harmonic mean over directions.", "The distance to the next band is the least at one k-point, among the states within 0.1 eV of the edge.", "A density-of-states mass gives the effective density of states at 300 K, and can lie under the conductivity mass where a band isn't parabolic.", "Values are capped at 50 mₑ. A heavier mass is only rough, and the interpolation's noise can make it far too light.", "The calculated cell is nearly 2 copies of a smaller one. That folds the bands, so the next band can be the same one, brought from another wavevector.", "The remaining notes are on the crystal's structure and ground state.", "In a chromate or an alkali metal's vanadate, the gap in r²SCAN can be too wide, as four were by 15 to 23% in our tests."], "caution": "Some of these results are doubtful; see the notes after them.", "values": {"electron_mass_mₑ": 10, "electron_masses_by_direction_mₑ": {"in the ab plane": 11, "along c": 9.3}, "electron_density_of_states_mass_mₑ": 6.6, "effective_density_of_conduction_states_at_300_K_per_cm3": 4.3e+20, "distance_to_the_next_conduction_band_eV": 0.0, "hole_mass_mₑ": 42, "hole_masses_by_direction_mₑ": {"in the ab plane": 28, "along c": "over 50"}, "hole_density_of_states_mass_mₑ": 25, "effective_density_of_valence_states_at_300_K_per_cm3": 3.1e+21, "distance_to_the_next_valence_band_eV": 0.0}, "structure": {"cell": {"a": 7.715, "c": 14.454}, "sites": [["K", "3a", 0.0018, 0.3888, 0], ["K", "3a", 0.461, 0.0093, 0.8278], ["Cr", "3a", 0.0093, 0.4259, 0.7577], ["Cr", "3a", 0.4295, 0.014, 0.5737], ["H", "3a", 0.0354, 0.0568, 0.4507], ["As", "3a", 0.0214, 0.8841, 0.9783], ["O", "3a", 0.0587, 0.0337, 0.3834], ["O", "3a", 0.0881, 0.5962, 0.3131], ["O", "3a", 0.1105, 0.0029, 0.8809], ["O", "3a", 0.1435, 0.6185, 0.8205], ["O", "3a", 0.177, 0.3595, 0.6987], ["O", "3a", 0.1499, 0.3901, 0.184], ["O", "3a", 0.352, 0.1669, 0.6387], ["O", "3a", 0.3802, 0.1373, 0.1558], ["O", "3a", 0.531, 0.4165, 0.3479], ["O", "3a", 0.554, 0.3994, 0.8356]], "relaxed_in": "r²SCAN", "starting_structure": "a measured one from the Crystallography Open Database"}, "ground_state": {"method": "r²SCAN", "program": "dft", "energy_above_hull_meV_per_atom": 7, "magnetic_order": "none"}, "notes_on_the_results": {"notes": ["Holes: 28.5 mₑ in the ab plane and 730 along c, with a harmonic mean of 41.9. Their density-of-states mass, with all bands and valleys, is 24.9 mₑ. At the edge's own wavevector, the next band lies 0.05 eV lower. Among the states within 0.1 eV of the edge, that vertical distance falls to zero.", "A check of the slopes at some points suggests that the interpolation makes the holes about 11% too heavy."], "on_the_method": {"known_error": "We have no test on bands as narrow as its electrons' and holes', whose masses depend strongly on the functional, and whose real carriers often hop as small polarons."}}, "run_times": {"this_property": ["r²SCAN single point with band energies, 5 runs (48 atoms, 18 k-points): from 24 s (bands at 14 k-points) to 3.6 min (bands at 320 k-points) on 16 vCPUs (AMD EPYC), summing to 10 min.", "BoltzTraP2, band interpolation and Boltzmann transport (48 atoms, 21 bands, 124 irreducible k-points): 5 s on 4 vCPUs (AMD EPYC).", "Together these used 2.7 vCPU-hours."]}}